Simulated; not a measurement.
{"formula": "AgGaSe2", "space_group": "I-42d", "property": "surface energy and band edges", "of": {"face": "(1 0 2)", "termination": "Se, with Ag2Ga2Se2 at 0.13 Å beneath it as cut"}, "method": {"name": "r²SCAN+rVV10 on a slab, with HSE06 for the band edges that are marked so", "program": "dft", "known_error": "In our tests on ten faces, ionisation energies were on average 0.4 eV off in HSE06 and 0.8 in r²SCAN, and up to 1.1 and 1.7 too low (MgO), and seven faces' affinities 0.3 and 0.4 eV off on average, and up to 0.9 and 1.2; the surface energy is untested."}, "notes": ["The cut breaks 4.1 Ag–Se (2.63 Å) and 4.1 Ga–Se (2.41 Å) bonds per nm², for the two new faces together.", "The slab is bare and stoichiometric. A learned potential (PET-OMat) chose its cut and starting positions, from which r²SCAN+rVV10 relaxed it, with its middle held. A reconstruction may have been missed.", "The remaining notes are on the crystal's structure and ground state.", "r²SCAN+rVV10 puts Cu's and Ag's filled d levels too high, so such a compound's gap is typically 0.6 to 1.1 eV too narrow, and can close."], "values": {"surface_energy_J_per_m2": 0.52, "ionisation_energy_eV": 5.67, "electron_affinity_eV": 4.82, "ionisation_energy_hse06_eV": 6.02, "electron_affinity_hse06_eV": 4.58, "gap_at_face_eV": 0.84, "tensile_surface_stress_averaged_over_directions_N_per_m": 0.4, "outer_atoms_move_out_from_slab_middle_A": {"Se": 0.42}}, "structure": {"cell": {"a": 5.989, "c": 10.916}, "sites": [["Ag", "4a", 0, 0, 0], ["Ga", "4b", 0, 0, 0.5], ["Se", "8d", 0.2813, 0.25, 0.125]], "relaxed_in": "r²SCAN+rVV10", "starting_structure": "a calculated one from the Open Quantum Materials Database", "slab": {"atoms": 72, "thickness_A": 18.2, "surface_cell": {"a": 5.99, "b": 16.21, "gamma": 90.0}}}, "ground_state": {"method": "r²SCAN+rVV10", "program": "dft", "energy_above_hull_meV_per_atom": 0, "magnetic_order": "none"}, "notes_on_the_results": {"notes": ["The remaining notes are on the crystal's structure and ground state.", "The crystal's relaxation began in space group Cc with 8 atoms in the primitive cell, and ended within 0.03 Å of the higher symmetry of space group I-42d.", "An estimate puts this formula's other structure higher. It rests on a stored DFT result in the DFT code's r²SCAN+rVV10."]}, "run_times": {"this_property": ["The learned potential PET-OMat, first guess at the structure, which DFT may not use (8 atoms): 11 s on 4 vCPUs (AMD EPYC).", "The learned potential PET-OMat, screening and relaxations of candidate slabs, 3 runs (at most 128 atoms): from 69 s (1 face) to 9.5 min (13 faces) on 16 vCPUs (AMD EPYC), summing to 13 min.", "r²SCAN+rVV10 relaxation in a fixed cell, 6 runs (cell with vacuum): from 34 s (24 atoms, 16 k-points, 5 steps) to 1.9 min (72 atoms, 8 k-points, 5 steps) on 16 vCPUs (AMD EPYC), summing to 7.2 min.", "r²SCAN+rVV10 single point, 11 runs: from 10 s (24 atoms, 9 k-points, cell with vacuum) to 97 s (72 atoms, 10 k-points, cell with vacuum) on 16 vCPUs (AMD EPYC), summing to 6.8 min.", "r²SCAN+rVV10 single point, 2 runs (8 atoms): 16 s (200 k-points) and 31 s (175 k-points) on 4 vCPUs (AMD EPYC).", "r²SCAN+rVV10 single point with band energies, 3 runs (cell with vacuum): from 73 s (32 atoms, 25 k-points, bands at 29 k-points) to 4.3 min (72 atoms, 10 k-points, bands at 22 k-points) on 16 vCPUs (AMD EPYC), summing to 7.1 min.", "r²SCAN+rVV10 single point with band energies, 2 runs (8 atoms, bands at 1 k-point): 13 s (75 k-points) and 19 s (5×5×5 k-mesh) on 4 vCPUs (AMD EPYC).", "HSE06 single point with band energies (8 atoms, 75 k-points, bands at 3 k-points): 36 s on 16 vCPUs (AMD EPYC).", "HSE06 single point, 3 runs (cell with vacuum): from 81 s (24 atoms, 9 k-points) to 2.8 min (48 atoms, 3 k-points) on 16 vCPUs (AMD EPYC), summing to 5.6 min.", "Together these used 11 vCPU-hours.", "These runs were for 3 cuts of its faces together."]}}